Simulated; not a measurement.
{"formula": "Ni4Rh4Zn", "space_group": "I4/mmm", "property": "relaxed structure and formation energy", "method": {"name": "r²SCAN", "program": "dft", "known_error": "On magnetic metals in our tests, it missed measured formation enthalpies by 0.08 eV per atom and volumes by 2% on average. Its competing phases and elements may have used any of our builds. Put on one zero, their energies agreed within 0.13 meV per atom in nine of ten, but about one magnetic run in fifty ended in another state."}, "notes": ["A learned potential took the relaxation's first steps, and DFT finished it. No distortion of lower symmetry was looked for, except any that an order of spins or orbitals brings, so the crystal may be unstable against one.", "The hull is built from a list of measured and predicted phases of these elements, in the same method. Most of those were relaxed by a learned potential and then loosely by DFT, which in a few left the potential's cell as it was.", "In our tests the cohesive energies of 22 transition metals missed by 0.4 eV per atom on average, and a compound carries its elements' errors in proportion.", "The states at the Fermi level are averaged over about 0.1 eV.", "The formation energy is relative to ferromagnetic fcc Ni, fcc Rh and hcp Zn.", "Our list of phases has no other structure of this formula, so none was compared.", "The calculation leaves out spin–orbit coupling, which is strong on Rh, and can change or remove the moments, and with them the order and any gap.", "r²SCAN can give a metal moments that are too large, or that the real one lacks, and can choose the wrong order."], "values": {"formation_energy_eV_per_atom": -0.043, "energy_above_hull_meV_per_atom": 55, "cohesive_energy_eV_per_atom": 4.69, "band_gap_eV": 0.0, "states_at_fermi_level_per_eV_per_atom": 0.73, "unenhanced_sommerfeld_coefficient_mJ_per_K2_per_mol_of_atoms": 1.73, "density_g_per_cm3": 10.49, "volume_Å3_per_atom": 12.52, "magnetic_order": "ferromagnetic", "kind_of_order_is_decided_in_this_method": true, "net_moment_μB_per_formula_unit": 6.89, "dimensions_of_bonding": 3, "is_polar": false, "nearest_neighbours_Å": {"Ni–Ni": 2.5, "Rh–Rh": 2.56, "Rh–Zn": 2.62}, "neighbours": {"Ni": "5 Ni (1 at 2.50 and 4 at 2.54 Å), 6 Rh (2 at 2.60 and 4 at 2.63 Å) and 1 Zn at 2.67 Å [cuboctahedron]", "Rh": "4 Rh (2 at 2.56 and 2 at 2.65 Å), 6 Ni (2 at 2.60 and 4 at 2.63 Å) and 2 Zn at 2.62 Å [cuboctahedron]", "Zn": "8 Rh at 2.62 Å and 4 Ni at 2.67 Å [cuboctahedron]"}, "shortest_distances_of_other_pairs_Å": {"Zn–Zn": 3.66}, "lowest_mixture_of_other_formulas": [{"formula": "Ni4Rh", "space_group": "I4/m", "share_of_atoms": 0.556, "formation_energy_eV_per_atom": -0.002, "structure_is_from": "Alexandria"}, {"formula": "RhZn", "space_group": "Pm-3m", "share_of_atoms": 0.222, "formation_energy_eV_per_atom": -0.436, "structure_is_from": "the Materials Project"}, {"formula": "Rh", "share_of_atoms": 0.222}], "energy_above_that_mixture_meV_per_atom": 55}, "structure": {"cell": {"a": 7.851, "c": 3.658}, "sites": [["Ni", "8i", 0.3407, 0, 0], ["Rh", "8h", 0.3309, 0.3309, 0], ["Zn", "2a", 0, 0, 0]], "relaxed_in": "r²SCAN", "before_relaxation": {"source": "a calculated one from the Alexandria database", "space_group": "I4/mmm", "cell": {"a": 7.927, "c": 3.696}, "sites": [["Ni", "8i", 0.3401, 0, 0], ["Rh", "8h", 0.3317, 0.3317, 0], ["Zn", "2a", 0, 0, 0]]}}, "run_times": {"relaxation_and_ground_state": ["The learned potential PET-OMat, first guess at the structure, which DFT may not use (9 atoms): 10 s on 4 vCPUs (AMD EPYC).", "r²SCAN single point, 8 runs: from 6 s (9 atoms, 320 k-points, light settings) to 20 s (18 atoms, 160 k-points, spin-polarised, light settings) on 4 vCPUs (AMD EPYC), summing to 1.9 min.", "r²SCAN single point, 6 runs (spin-polarised): from 9 s (18 atoms, 160 k-points, light settings) to 32 s (18 atoms, 400 k-points) on 16 vCPUs (AMD EPYC), summing to 1.9 min.", "r²SCAN relaxation, 2 runs (spin-polarised, 5 steps): 10 s (9 atoms, 320 k-points) and 33 s (18 atoms, 160 k-points) on 16 vCPUs (AMD EPYC).", "r²SCAN single point, 2 runs (9 atoms, 320 k-points, spin-polarised, light settings): 28 s to 2.8 min each on 16 vCPUs (AMD EPYC).", "r²SCAN single point with band energies (9 atoms, 1,029 k-points, bands at 229 k-points, spin-polarised): 38 s on 16 vCPUs (Intel Xeon).", "Together these used 1.9 vCPU-hours."]}}